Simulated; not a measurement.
{"formula": "Ca3WO6", "space_group": "P2_1/c", "property": "barrier to an ion's migration", "of": {"ion": "Ca", "charge": 2, "mechanism": "vacancy", "path": "the easiest"}, "method": {"name": "r²SCAN in a supercell, on paths from nudged elastic bands in the learned potential PET-MAD", "program": "The DFT code, with UPET 0.3.1 and ASE 3.30 for the paths", "known_error": "For doubly charged ions in crystals without moments we have compared only four barriers with measurements, which plain r²SCAN missed by 0.1 to 0.3 eV, three of them too low."}, "notes": ["The barrier is the least energy, above the lowest form of one isolated vacancy, at which the hops that were found join into an endless path. The energy to make the vacancy, its binding to other defects, and zero-point motion are left out.", "The supercell has 80 atoms and repeats every 11.1 Å, with the crystal's lattice held. The vacancy is made by removing Ca²⁺, against a uniform background charge, so no polaron goes with it.", "The potential's own figures and the size corrections come from structures that the learned potential PET-MAD relaxed and DFT didn't. The potential was trained on r²SCAN, and has no notion of charge.", "Each energy has its own size correction, for the strain between the defect and its periodic copies, which the potential finds in a cell of 320 atoms. By a sum over point charges, the charge's interaction with its copies makes the barrier too high by about 0.7 eV divided by the static permittivity, which wasn't calculated.", "An element's sites are numbered in the order in which the structure lists them.", "The search follows a limited number of forms and hops, and can miss a lower path.", "Fixed settings of the search for hops, unless a run says otherwise: BFGS relaxes the defect's forms to 0.015 eV/Å or for 150 steps, whichever comes first. Each hop is first relaxed halfway along, in up to 5 of the roomiest ways past the atoms in between. Only hops that may bear on a barrier, and a few more, get a band, by one of those ways. Another way gets one only if its middle lies below that band's top, so a lower way can be missed. A band starts with 5 to 9 images between its ends, and has springs of 1 eV/Å² and the improved tangent. FIRE moves it to 0.3 eV/Å or for 25 steps, and then, with its top image climbing and looser limits for the others, to 0.04 eV/Å or for 80 steps. A band that passes a resting place is split there. A top image that hasn't settled is then moved on its own, by BFGS. A hop is given up if its ends relax to other places, if over 0.12 eV/Å is left on its top image, or if an atom jumps over 2.2 Å between images. In a larger cell BFGS relaxes each form and saddle to 0.01 eV/Å or for 110 steps, with a saddle kept from moving along its band. Any band still running 120 minutes into the search is stopped, and so is any relaxation at 180 minutes.", "Fixed settings of DFT's correction of a hop: it takes up to 10 quasi-Newton steps, which start from the potential's force constants and move no atom over 0.2 Å. They end once the next is predicted to change the energy by under 0.02 eV, or 0.06 after the last that is allowed, and that change is added. A saddle whose first forces reach 0.15 eV/Å (rms) is also tested by a step off it, if any step is left.", "The values leave out spin–orbit coupling.", "The remaining notes are on the crystal's structure and ground state.", "A real form can lie above another if it is made at high pressure or temperature. DFT can also misrank two forms, as r²SCAN puts rutile above anatase, and hcp Co above bcc.", "In a wide-gap oxide of Ti, V, Nb, Ta, Mo or W, the gap in r²SCAN is typically 0 to 15% below the measured edge of absorption, by our tests."], "caution": "The crystal's structure or ground state is in some doubt; see the notes after the results.", "structure": {"cell": {"a": 5.527, "b": 5.814, "c": 9.693, "beta": 124.47}, "sites": [["Ca", "2a", 0, 0, 0], ["Ca", "4e", 0.2265, 0.0586, 0.7431], ["W", "2d", 0.5, 0, 0.5], ["O", "4e", 0.1658, 0.1755, 0.4496], ["O", "4e", 0.2609, 0.7251, 0.4279], ["O", "4e", 0.3912, 0.0545, 0.2753]], "relaxed_in": "r²SCAN", "starting_structure": "a measured one from the Crystallography Open Database"}, "values": {"barrier_eV": 0.93, "path_crosses_the_crystal": "in the (1 0 −2) plane", "hops_calculated_in_DFT": [{"between": "Ca1 and Ca2", "length_Å": 3.54, "saddle_above_the_lowest_form_eV": 0.87}, {"between": "Ca1 and Ca2", "length_Å": 3.79, "saddle_above_the_lowest_form_eV": 0.93}, {"between": "Ca1 and Ca2", "length_Å": 3.22, "saddle_above_the_lowest_form_eV": 1.02}], "energy_above_the_lowest_form_eV": {"Ca1": 0.0, "Ca2": 0.23}, "neighbours_of_the_moving_ion": {"at_the_limiting_saddle": "5 O at 2.10 to 2.39 Å and 3 Ca at 3.08 to 3.40 Å", "nearest_other_atom_there": "W at 3.21 Å", "nearest_O_there_had_they_not_moved": "1.84 to 2.73 Å", "nearest_O_when_it_is_on_its_lattice_site": "6 at 2.31 to 2.70 Å"}, "size_correction_in_the_barrier_eV": 0.09, "by_the_learned_potential_alone": {"barrier_eV": 0.8, "energies_along_the_limiting_hop_without_size_correction_eV": [0.02, 0.24, 0.5, 0.58, 0.7, 0.73, 0.57, 0.15, 0.0], "limiting_hop_bows_by_Å": 0.5}}, "ground_state": {"method": "r²SCAN", "program": "dft", "energy_above_hull_meV_per_atom": 8, "magnetic_order": "none"}, "notes_on_the_results": {"notes": ["As the potential relaxes it, without DFT, the vacancy is lowest at Ca1. It is 0.09 eV higher at Ca2.", "On the potential's vacancy and saddle, r²SCAN found forces of 0.15 eV/Å (rms). Relaxing them in r²SCAN moved atoms by up to 0.07 Å. That took 1 step for the vacancy and 1 step for the saddle.", "Of 8 candidate hops, the potential has a finished band for 4. With no correction for the cell's size, it has the limiting hop's top at 0.73 eV. The lowest hop that this calculation left to the potential is one from Ca1 to Ca2, of 3.38 Å, with its top at 1.05 eV. Those with no finished band include one from Ca2 to Ca2, of 4.14 Å along ⟨110⟩, whose roughly relaxed middle lies at 1.81 eV.", "Joining hops into one network in all three directions takes 1.16 eV, by a calculation that rests partly on structures which only the potential relaxed.", "In the supercell the potential has 0.73 eV for the saddle that limits its own easiest path, and on the same structures, with no atom moved, a second potential, PET-OMat, has 0.71 eV.", "The remaining notes are on the crystal's structure and ground state.", "The crystal lies 8 meV per atom above another structure of this formula, one from the Materials Project in space group R-3."]}, "run_times": {"this_property": ["The learned potential PET-MAD, relaxations and nudged elastic bands for a vacancy's hops, then single points of the smaller cell in PET-OMat (79 atoms, at least 4 paths, minima and saddles relaxed again with 319 atoms): 6.7 min on 16 vCPUs (AMD EPYC).", "The learned potential PET-MAD, finite-difference Hessian to precondition DFT's steps, 5 runs (79 atoms): 50 to 77 s each on 4 vCPUs (AMD EPYC), summing to 5.1 min.", "r²SCAN single point, 13 runs (79 atoms, 1 k-point, charged cell): 22 to 34 s each on 4 vCPUs (AMD EPYC), summing to 6.4 min.", "Together these used 2.5 vCPU-hours."]}}